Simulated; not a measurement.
{"formula": "LaMnInS3", "space_group": "Pnma", "property": "refractive index and optical absorption", "method": {"name": "r²SCAN by independent particles, moved to HSE06's gap, without excitons, local fields, phonons or spin–orbit coupling", "program": "dft", "known_error": "We have no test on magnets, and in our tests on 54 other crystals with direct gaps over 1.2 eV, it missed the refractive index measured below the gap by 3% on average."}, "notes": ["In a magnet one shift for all transitions is crude, and those within an ion's own shell, which colour many such crystals, are missing. Its magnetic order, with its orbitals, has less symmetry than the given structure, and so adds to any difference between polarisations. Domains, or warmth, would average that part out. r²SCAN misplaces the f levels of La, so the transitions from or to them are unreliable.", "Spin–orbit coupling, which is left out, may change the gap and this spectrum.", "The onsets share the error of HSE06's gap. In our tests on eight chalcogenides of divalent manganese, HSE06 missed the measured gap by 0.3 eV on average, and was about 1 eV too narrow in the one oxide.", "The remaining notes are on the crystal's structure and ground state.", "r²SCAN can choose the wrong magnetic order, or give one to a crystal that really has none."], "caution": "Some of these results are doubtful; see the notes after them.", "values": {"refractive_index_at_long_wavelengths": 2.75, "electronic_permittivity": 7.58, "refractive_index_at_589_nm": 3.22, "refractive_index_at_589_nm_by_polarisation": {"along a": 3.08, "along b": 3.19, "along c": 3.37}, "birefringence_at_long_wavelengths": 0.063, "birefringence_at_589_nm": 0.289, "abbe_number": null, "onset_of_direct_absorption_at_1_per_μm_eV": 2.17, "onset_above_band_gap_eV": 0.08, "onset_of_direct_absorption_at_10_per_μm_eV": 2.64, "direct_absorption_at_589_nm_per_μm": 0, "efficiency_of_an_ideal_solar_cell_0.5_μm_thick_by_direct_absorption_percent": 18.5}, "structure": {"cell": {"a": 11.667, "b": 4.254, "c": 11.91}, "sites": [["La", "4c", 0.0115, 0.25, 0.1728], ["Mn", "4c", 0.2578, 0.25, 0.8119], ["In", "4c", 0.161, 0.25, 0.525], ["S", "4c", 0.1076, 0.25, 0.9451], ["S", "4c", 0.2713, 0.25, 0.2135], ["S", "4c", 0.4596, 0.25, 0.8388]], "relaxed_in": "r²SCAN", "starting_structure": "a calculated one from the Open Quantum Materials Database"}, "ground_state": {"method": "r²SCAN", "program": "dft", "energy_above_hull_meV_per_atom": 68, "magnetic_order": "antiferromagnetic"}, "notes_on_the_results": {"notes": ["Every transition is moved up by 0.50 eV, which makes the least direct gap 2.15 eV, as in HSE06. The band gap in HSE06 is 2.09 eV, and without phonons nothing is absorbed between the two.", "The transition across r²SCAN's least direct gap is weak: its Kane energy 2|p|²/m is 0.47 eV, as a mean over polarisations (0.00 along a, 0.00 along b and 1.4 along c). That is summed over the 2 transitions within about 0.03 eV of the lowest. The first transition at that point whose mean Kane energy is 1 eV or more lies 0.78 eV higher.", "Some polarisation reaches 1 per μm at 2.15 eV, and at 2.24 eV all of them do, a spread of 0.09 eV. By axis, it is first reached at 2.23 eV along a, 2.21 eV along b and 2.15 eV along c.", "Up to 9 eV, the mean ε₂, smoothed by 0.1 eV, has a peak of 10 at 4.6 eV.", "The mean index rises by 0.3132 from 656 to 486 nm, for an Abbe number of 7.1, which doesn't count, since the crystal absorbs at or near those wavelengths.", "Sunlight (AM1.5G) offers 12.7 mA/cm² above the band gap of 2.09 eV, of which a film 500 nm thick on a mirror, with no reflection at its front, absorbs 11.3 by direct transitions. With only the radiative loss of a perfect absorber with that gap, a film's efficiency would be 18.5%.", "The order of its spins splits polarisations that the given structure makes alike, so the spread of the onsets is unsure, and the birefringence may owe something to that order.", "The remaining notes are on the crystal's structure and ground state.", "In its magnetic order, a distortion shifts atoms by up to 0.03 Å, which is averaged out in the structure that is given.", "Without a U, the gap in r²SCAN of a compound with moments on an open d shell can be several times too narrow."]}, "run_times": {"this_property": ["HSE06 single point with band energies (48 atoms, 4 k-points, bands at 8 k-points, spin-polarised): 2.2 min on 32 vCPUs (AMD EPYC).", "r²SCAN single point with independent-particle optics (48 atoms, 40 k-points, 579 bands, k·p interpolation between the k-points, spin-polarised): 7.9 min on 16 vCPUs (AMD EPYC).", "r²SCAN single point with independent-particle optics (48 atoms, 40 k-points, 1 k-point for the optics, 218 empty bands, spin-polarised): 3.9 min on 16 vCPUs (AMD EPYC).", "Together these used 4.3 vCPU-hours."]}}